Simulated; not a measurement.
{"formula": "Ta6S", "space_group": "P-1", "property": "lattice thermal conductivity", "of": {"temperature_K": 600}, "method": {"name": "the phonons' Boltzmann equation with three-phonon, four-phonon and isotope scattering but none by electrons, and wave-like tunnelling between branches, on forces from r²SCAN", "program": "The DFT code, phono3py 4.13 and FourPhonon 1.3, with our own scripts for the force constants", "known_error": "In our test on six metals, against the lattice's part in published calculations that have the electrons' scattering, three came within 15% and three were about 2 to 4 times too high, and four carbides and nitrides that we checked for their high values were 4 to 9 times too high."}, "notes": ["The conductivity is a mean over directions, for the perfect lattice as it is at 0 K, whether or not that survives to this temperature.", "The force constants were fitted to the forces in 142 randomly displaced supercells, without the long-range forces of Born charges, which need a gap.", "In r²SCAN the crystal has no gap, or one of under 0.1 eV. Heat that electrons carry, which is most of a good metal's, is left out, and so is their scattering of phonons. In our test, InAs, InSb and black phosphorus, whose calculated gaps are under 0.1 eV, came within 13% of their measured conductivities. Cu, TiC and θ-TaN came within 15% of the lattice's part in published calculations that have that scattering, but W was 4 times as high. Al was about 2 to 3.5 times as high as published even without it. TiN, HfN, TaC and NbC, which were checked for their high values, were 4 to 9 times as high as published lattice parts.", "The strongest bonds set the cubic forces' share, which says little of a loosely held atom.", "The carriers' medians are weighted by the heat that each mode carries, and that of the free path needn't be the product of the other two. These medians follow whichever modes still carry the heat, so more scattering can raise them.", "Branches are counted from the lowest at each wavevector.", "The phonons' mesh has 539 wavevectors, and a listed mode's share of the heat is that of all its equivalent wavevectors together. The modes nearest Γ also stand for the longer waves that the mesh misses, so their shares, and those of the lowest frequencies, depend on the mesh.", "Tunnelling between branches is in the conductivity, and is left out of the shares of the heat and of the medians.", "The grains' walls are taken to scatter every phonon. The values by axis within one grain have the bulk crystal's tunnelling.", "An element's sites are numbered in the order in which the structure lists them.", "The heat capacity and the diffusivity too are the vibrations' alone.", "The supercells' electrons are smeared by 0.2 eV, which weakens any anomaly that comes from the Fermi surface.", "Wavevectors q are in the reciprocal axes of the conventional cell.", "The values leave out spin–orbit coupling."], "caution": "Some of these results are doubtful; see the notes after them.", "values": {"conductivity_W_per_m_K": 3.5, "conductivity_by_axis_W_per_m_K": {"a": 3.6, "b": 3.6, "c": 3.2}, "principal_conductivities_W_per_m_K": [2.9, 3.7, 3.8], "isotopically_pure_conductivity_W_per_m_K": 3.5, "conductivity_in_100_nm_grains_W_per_m_K": 2.5, "conductivity_by_axis_within_one_100_nm_grain_W_per_m_K": {"a": 2.8, "b": 2.4, "c": 2.2}, "frequency_below_which_heat_is_carried_in_100_nm_grains_cm-1": {"50%": 60, "90%": 158}, "percent_of_heat_by_the_lowest_three_branches_in_100_nm_grains": 60, "lattice_thermal_diffusivity_mm2_per_s": 1.5, "isochoric_heat_capacity_MJ_per_m3_K": 2.33, "heat_carriers": {"median_free_path_nm": 29, "median_speed_km_per_s": 2.2, "median_lifetime_ps": 12, "percent_of_heat_capacity_that_carries_half_the_heat": 0.88}, "frequency_below_which_heat_is_carried_cm-1": {"50%": 51, "90%": 134}, "percent_of_heat_by_frequency_cm-1": {"0 to 20": 9, "20 to 40": 30, "40 to 60": 23, "60 to 80": 13, "80 to 100": 8, "100 to 120": 4, "120 to 140": 4, "140 to 160": 2, "160 to 180": 2, "180 to 200": 1, "over 200": 5}, "percent_of_heat_by_branch": {"1": 15, "2": 26, "3": 29, "4": 3, "5": 3, "6": 2, "7 to 42": 21}, "modes_that_carry_the_most_heat": [{"branch": 3, "at": "q = (0, 1/7, −1/7)", "equivalent_wavevectors": 2, "frequency_cm-1": 36, "speed_km_per_s": 4.5, "lifetime_ps": 41, "percent_of_heat": 3.0}, {"branch": 3, "at": "q = (0, 0, 1/7)", "equivalent_wavevectors": 2, "frequency_cm-1": 34, "speed_km_per_s": 4.5, "lifetime_ps": 40, "percent_of_heat": 2.9}, {"branch": 3, "at": "q = (0, 1/7, 0)", "equivalent_wavevectors": 2, "frequency_cm-1": 36, "speed_km_per_s": 4.5, "lifetime_ps": 41, "percent_of_heat": 2.8}, {"branch": 3, "at": "q = (1/11, −1/7, 0)", "equivalent_wavevectors": 2, "frequency_cm-1": 35, "speed_km_per_s": 4.5, "lifetime_ps": 38, "percent_of_heat": 2.7}, {"branch": 3, "at": "q = (1/11, 0, 0)", "equivalent_wavevectors": 2, "frequency_cm-1": 29, "speed_km_per_s": 4.4, "lifetime_ps": 35, "percent_of_heat": 2.2}, {"branch": 2, "at": "q = (0, 1/7, 0)", "equivalent_wavevectors": 2, "frequency_cm-1": 19, "speed_km_per_s": 2.5, "lifetime_ps": 62, "percent_of_heat": 1.3}, {"branch": 3, "at": "q = (1/11, 1/7, −1/7)", "equivalent_wavevectors": 2, "frequency_cm-1": 48, "speed_km_per_s": 4.3, "lifetime_ps": 25, "percent_of_heat": 1.3}, {"branch": 3, "at": "q = (1/11, 0, −1/7)", "equivalent_wavevectors": 2, "frequency_cm-1": 36, "speed_km_per_s": 4.3, "lifetime_ps": 20, "percent_of_heat": 1.2}], "heat_capacity_weighted_anharmonic_linewidth_percent_of_frequency": 1.7, "cubic_forces_at_classical_thermal_displacements_percent_of_harmonic": 17, "four_phonon_percent_of_heat_carrying_phonons_scattering": 6, "tunnelling_percent_of_conductivity": 4}, "structure": {"cell": {"a": 5.246, "b": 7.547, "c": 7.548, "alpha": 113.9, "beta": 98.35, "gamma": 109.03}, "sites": [["Ta", "1a", 0, 0, 0], ["Ta", "1d", 0.5, 0, 0], ["Ta", "2i", 0.0022, 0.3707, 0.2949], ["Ta", "2i", 0.1498, 0.721, 0.1501], ["Ta", "2i", 0.2283, 0.0641, 0.6911], ["Ta", "2i", 0.441, 0.2262, 0.4092], ["Ta", "2i", 0.4719, 0.4248, 0.1362], ["S", "2i", 0.0733, 0.3001, 0.585]], "relaxed_in": "r²SCAN", "starting_structure": "a measured one from the Crystallography Open Database"}, "ground_state": {"method": "r²SCAN", "program": "dft", "energy_above_hull_meV_per_atom": 0, "magnetic_order": "none"}, "notes_on_the_results": {"notes": ["Its phonons live so long that scattering by electrons, which is left out, may well dominate. So the conductivity may be several times too high, and fall too fast with temperature.", "The direction of the lowest principal value lies 33° from the normal to a and b.", "The conductivity would be 6% higher without four-phonon scattering, and unchanged in the relaxation-time approximation.", "Our own correction for the longest sound waves, which phono3py's mesh samples poorly, gives 13% of the conductivity.", "Tunnelling isn't calculated again for the mean values without four-phonon scattering, with one isotope of each element and in grains, but is held at 0.15 W/(m K).", "By the fitted force constants, the lowest optical mode at Γ is 75 cm⁻¹, with 98% of its kinetic energy on Ta (41% on Ta6 and 21% on Ta5); and the lowest mode of the waves that double the cell, at q = (0, 0, 1/2), is 38 cm⁻¹, moving the atoms mostly along a, with 98% of its kinetic energy on Ta (27% on Ta7 and 20% on Ta4). Under 40 cm⁻¹ the fit can be off by tens of cm⁻¹, and can hide a weak instability.", "A separate calculation of its harmonic spectrum, by frozen waves, found no imaginary mode at its own wavevectors."]}, "run_times": {"this_property": ["Drawing of randomly displaced supercells: 2 s on 4 vCPUs (Intel Xeon).", "r²SCAN single point, 146 runs: from 26 s (42 atoms, 3×3×3 k-mesh) to 2.4 min (70 atoms, 50 k-points) on 16 vCPUs, summing to 2.1 h.", "phono3py and FourPhonon, phonon Boltzmann transport with three-phonon scattering and randomly sampled four-phonon processes, after a fit of force constants to given forces (14 atoms, 539 three-phonon q-points): 7.2 min on 16 vCPUs (AMD EPYC).", "Together these used 35 vCPU-hours."]}}